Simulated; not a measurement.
{"formula": "La2NIBr2", "space_group": "C2/m", "property": "spin–orbit splittings at the band edges", "method": {"name": "r²SCAN with spin–orbit coupling", "program": "dft", "known_error": "In our tests on 11 semiconductors with no atom heavier than tellurium, r²SCAN's split-off energies were typically 5% under the measured ones (in Carrier and Wei, arXiv:cond-mat/0403409), while its gaps are usually too narrow, and its spin splittings have had only one test against measurement (Sakano et al., arXiv:1205.3005)."}, "notes": ["The bands, and so the gap, were made self-consistent with spin–orbit coupling, with no atom moved.", "The crystal has an inversion, which with time reversal keeps every level twofold, so no band's spins are split.", "Coordinates of k are in the reciprocal axes of the conventional cell.", "The remaining notes are on the crystal's structure and ground state.", "The gap of a halide in r²SCAN+rVV10 is typically 25 to 35% too narrow, by our tests."], "caution": "The crystal's structure or ground state is in some doubt; see the notes after the results.", "structure": {"cell": {"a": 16.91, "b": 4.162, "c": 11.545, "beta": 118}, "sites": [["La", "4i", 0.0881, 0, 0.4542], ["La", "4i", 0.3694, 0, 0.2209], ["N", "4i", 0.0705, 0, 0.6472], ["I", "4i", 0.1486, 0, 0.0176], ["Br", "4i", 0.2698, 0, 0.3841], ["Br", "4i", 0.4432, 0, 0.7537]], "relaxed_in": "r²SCAN+rVV10", "starting_structure": "a calculated one from the Open Quantum Materials Database"}, "values": {"r²SCAN_gap_without_the_coupling_eV": 2.08, "r²SCAN_gap_with_the_coupling_eV": 2.07, "valence_top_at": "near k = (0.33, 0.5, 0)", "conduction_bottom_at": "zone-boundary point k = (1, 0, 0)", "valence_spin_splitting_meV": 0, "valence_spin_splitting_coefficient_α_eV_Å": 0, "conduction_spin_splitting_meV": 0, "conduction_spin_splitting_coefficient_α_eV_Å": 0}, "ground_state": {"method": "r²SCAN+rVV10", "program": "dft", "energy_above_hull_meV_per_atom": 49, "magnetic_order": "none"}, "notes_on_the_results": {"notes": ["Without the coupling, neither edge is a threefold level that lies clear of the other bands, so no split-off energy is given.", "The remaining notes are on the crystal's structure and ground state.", "The crystal's strongest bonds, judged by their lengths, formed layers before its relaxation, and now form a three-dimensional network."]}, "run_times": {"this_property": ["r²SCAN single point, 2 runs (12 atoms): 16 s (36 k-points) and 36 s (108 k-points) on 4 vCPUs (Intel Xeon).", "r²SCAN single point with band energies (12 atoms, 36 k-points, bands at 53 k-points): 21 s on 16 vCPUs (Intel Xeon).", "r²SCAN single point with band energies (12 atoms, 36 k-points, bands at 12 k-points): 22 s on 4 vCPUs (Intel Xeon).", "r²SCAN+SOC single point with band energies (12 atoms, 36 k-points, with a search for the band edges over many further k-points): 26 s on 16 vCPUs (Intel Xeon).", "Together these used 17 vCPU-minutes."]}}